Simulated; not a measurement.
{"formula": "InSn2Bi", "space_group": "P4/mmm", "property": "Bader charges", "method": {"name": "r²SCAN+rVV10, with Bader's analysis of the density", "program": "our DFT code", "known_error": "In our tests on over 100 crystals, our DFT code's and VASP's mean charges of an element differed by 0.01 e in the median, and by about 0.3 e at most, in perchlorates, where our DFT code's match a calculation with all the electrons."}, "notes": ["A Bader charge is not an oxidation state: in a salt it's usually smaller, and in an alloy it also counts how the atoms share the space.", "Our own script averages the atoms' charges, and gives any maximum of the density on a bond between two like atoms of a non-metal or metalloid to those atoms.", "Electrons between the atoms, as in an electride, count as an atom's unless the density has a maximum there.", "The values leave out spin–orbit coupling."], "structure": {"cell": {"a": 4.039, "c": 6.791}, "sites": [["In", "1a", 0, 0, 0], ["Sn", "2h", 0.5, 0.5, 0.2417], ["Bi", "1b", 0, 0, 0.5]], "relaxed_in": "r²SCAN+rVV10", "starting_structure": "a calculated one from the Alexandria database"}, "values": {"mean_charges_e": {"In": 0.11, "Sn": -0.01, "Bi": -0.1}, "mean_basin_volumes_Å3": {"In": 25.2, "Sn": 27.7, "Bi": 30.2}}, "ground_state": {"method": "r²SCAN+rVV10", "program": "our DFT code", "energy_above_hull_meV_per_atom": 161, "magnetic_order": "none"}, "run_times": {"this_property": ["Our DFT code, r²SCAN+rVV10 single point with Bader charges (4 atoms, 1,960 k-points): 14 s on 4 vCPUs (AMD EPYC)."]}}